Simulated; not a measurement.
{"formula": "K3IBrCl", "space_group": "P2_1/m", "property": "relaxed structure and formation energy", "method": {"name": "r²SCAN+rVV10", "program": "dft"}, "notes": ["A learned potential took the relaxation's first steps, and DFT finished it. No distortion of lower symmetry was looked for, except any that an order of spins or orbitals brings, so the crystal may be unstable against one.", "The values with spin–orbit coupling rest on a further run, with no atom moved. All the others leave it out.", "The hull is built from a list of measured and predicted phases of these elements, in the same method. Most of those were relaxed by a learned potential and then loosely by DFT, which in a few left the potential's cell as it was.", "A label such as K1 counts that element's sites, in the structure's order.", "The formation energy is relative to bcc K, solid I₂, solid Br₂ and Cl₂ molecules.", "Our list of phases has no other structure of this formula, so none was compared.", "The gap of a halide in r²SCAN+rVV10 is typically 25 to 35% too narrow, by our tests.", "With spin–orbit coupling a gap in r²SCAN+rVV10 is usually too narrow, so it needn't be nearer the real one than the gap without."], "values": {"formation_energy_eV_per_atom": -1.956, "energy_above_hull_meV_per_atom": 31, "cohesive_energy_eV_per_atom": 3.13, "band_gap_eV": 4.62, "gap_is_direct": true, "least_direct_gap_eV": 4.62, "density_g_per_cm3": 2.72, "volume_Å3_per_atom": 36.64, "magnetic_order": "none", "formation_energy_with_spin_orbit_eV_per_atom": -1.95, "band_gap_with_spin_orbit_eV": 4.43, "least_direct_gap_with_spin_orbit_eV": 4.43, "dimensions_of_bonding": 3, "is_polar": false, "nearest_neighbours_Å": {"K–Cl": 3.02, "K–Br": 3.26, "K–I": 3.54}, "neighbours": {"K1": "1 Cl at 3.02 Å, 3 Br (1 at 3.26 and 2 at 3.31 Å) and 2 I at 3.57 Å [KClBr₃I₂ octahedron, angles 81 to 95°]", "K2": "3 Cl (2 at 3.03 and 1 at 3.08 Å) and 3 I (1 at 3.59 and 2 at 3.60 Å) [KCl₃I₃ octahedron, angles 80 to 99°]", "K3": "1 Cl at 3.03 Å, 3 Br (1 at 3.27 and 2 at 3.31 Å) and 2 I at 3.54 Å [KClBr₃I₂ octahedron, angles 81 to 95°]", "I": "7 K at 3.54 to 3.60 Å", "Br": "6 K (1 at 3.26, 1 at 3.27 and 4 at 3.31 Å)", "Cl": "5 K (1 at 3.02, 3 at 3.03 and 1 at 3.08 Å)"}, "shortest_distances_of_other_pairs_Å": {"K–K": 3.87}, "lowest_mixture_of_other_formulas": [{"formula": "KBr", "space_group": "Fm-3m", "share_of_atoms": 0.333, "formation_energy_eV_per_atom": -1.979, "structure_is_from": "the Materials Project"}, {"formula": "KCl", "space_group": "Fm-3m", "share_of_atoms": 0.333, "formation_energy_eV_per_atom": -2.288, "structure_is_from": "the Materials Project"}, {"formula": "KI", "space_group": "Fm-3m", "share_of_atoms": 0.333, "formation_energy_eV_per_atom": -1.693, "structure_is_from": "the Materials Project"}], "energy_above_that_mixture_meV_per_atom": 31}, "structure": {"cell": {"a": 8.033, "b": 4.616, "c": 12.138, "beta": 102.35}, "sites": [["K", "2e", 0.043, 0.25, 0.1621], ["K", "2e", 0.2335, 0.25, 0.5077], ["K", "2e", 0.5618, 0.25, 0.1654], ["I", "2e", 0.6493, 0.25, 0.6908], ["Br", "2e", 0.2358, 0.25, 0.9516], ["Cl", "2e", 0.87, 0.25, 0.3597]], "relaxed_in": "r²SCAN+rVV10", "before_relaxation": {"source": "a calculated one from the Alexandria database", "space_group": "P2_1/m", "cell": {"a": 8.262, "b": 4.735, "c": 12.369, "beta": 102.46}, "sites": [["K", "2e", 0.0412, 0.25, 0.1621], ["K", "2e", 0.2301, 0.25, 0.5093], ["K", "2e", 0.5616, 0.25, 0.166], ["I", "2e", 0.6494, 0.25, 0.6908], ["Br", "2e", 0.2362, 0.25, 0.9525], ["Cl", "2e", 0.8693, 0.25, 0.3591]]}}, "notes_on_the_results": {"notes": ["No moments survive from a start with parallel spins.", "The band gap is direct, at Γ."], "on_the_method": {"known_error": "On compounds with a large volume per atom in our tests, it missed measured formation enthalpies by 0.06 eV per atom and volumes by 1.7% on average. Its competing phases and elements may have used any of our builds. Put on one zero, their energies agreed within 0.13 meV per atom in nine of ten, but about one magnetic run in fifty ended in another state."}}, "run_times": {"relaxation_and_ground_state": ["The learned potential PET-MAD, first guess at the structure, which DFT may not use (12 atoms): 11 s on 4 vCPUs (Intel Xeon).", "r²SCAN+rVV10 single point, 2 runs (12 atoms): 14 s (18 k-points) and 26 s (24 k-points, spin-polarised) on 4 vCPUs (Intel Xeon).", "r²SCAN+rVV10 relaxation, 2 runs (12 atoms): 10 s (24 k-points, 6 steps) and 10 s (96 k-points, 2 steps) on 16 vCPUs (Intel Xeon).", "r²SCAN+rVV10 single point with band energies (12 atoms, 24 k-points, bands at 57 k-points): 9 s on 16 vCPUs (Intel Xeon).", "r²SCAN+rVV10 single point with band energies (12 atoms, 24 k-points, bands at 5 k-points): 12 s on 4 vCPUs (Intel Xeon).", "r²SCAN+rVV10+SOC single point with band energies, 2 runs (12 atoms, 18 k-points): 14 s (with a search for the band edges over many further k-points) and 20 s (bands at 11 k-points) on 16 vCPUs (Intel Xeon).", "Together these used 21 vCPU-minutes."]}}